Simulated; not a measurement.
{"formula": "Ca2Zn5Si3", "space_group": "P-4m2", "property": "plasma frequency and Fermi velocity", "method": {"name": "r²SCAN", "program": "The DFT code and BoltzTraP2 26.3.1", "known_error": "In our tests on 28 metals, its plasma frequencies missed the measured ones by 13% in the median and were mostly too high, most of all in the magnets Fe and FeSn, at 1.7 and 2.6 times the measured."}, "notes": ["BoltzTraP2 interpolated the bands from 1768 irreducible k-points. The sums over the Fermi surface are at 300 K, without spin–orbit coupling. The plasma frequency is Drude's, unscreened. All electrons are taken to have one mean free path λ, which isn't calculated. Correlations that make electrons heavier are left out."], "caution": "The crystal's structure or ground state is in some doubt; see the notes after the results.", "structure": {"cell": {"a": 4.162, "c": 10.487}, "sites": [["Ca", "2g", 0, 0.5, 0.252], ["Zn", "1a", 0, 0, 0], ["Zn", "1b", 0.5, 0.5, 0], ["Zn", "1c", 0.5, 0.5, 0.5], ["Zn", "2g", 0, 0.5, 0.8609], ["Si", "1d", 0, 0, 0.5], ["Si", "2g", 0, 0.5, 0.6293]], "relaxed_in": "r²SCAN", "starting_structure": "a calculated one from the Alexandria database"}, "values": {"plasma_frequency_eV": 5.04, "rms_fermi_velocity_1e5_m_per_s": 7.45, "resistivity_times_mean_free_path_1e-16_ohm_m2": 15.9, "lowest_plasma_frequency_eV": 2.31, "highest_plasma_frequency_eV": 5.96, "resistivity_times_mean_free_path_along_best_axis_1e-16_ohm_m2": 11.8, "resistivity_times_mean_free_path_along_worst_axis_1e-16_ohm_m2": 51.7}, "ground_state": {"method": "r²SCAN", "program": "dft", "energy_above_hull_meV_per_atom": 119, "magnetic_order": "none"}, "notes_on_the_results": {"notes": ["The plasma frequency is 5.96 eV in the ab plane and 2.31 along c, with a root mean square of 5.04. On their own k-mesh, these sums have 0.32 states per eV and atom at the Fermi level.", "The resistivity times λ is 11.8 × 10⁻¹⁶ Ω m² in the ab plane and 51.7 along c, with a harmonic mean of 15.9.", "The remaining notes are on the crystal's structure and ground state.", "The crystal lies 119 meV per atom above another structure of this formula, one built by analogy with a form of Sr₂Zn₅Si₃, in space group P4mm."]}, "run_times": {"this_property": ["r²SCAN single point with band energies (10 atoms, 256 k-points, bands at 50 k-points): 28 s on 4 vCPUs (Intel Xeon).", "r²SCAN single point with band energies, 8 runs (10 atoms, 256 k-points): from 8 s (bands at 320 k-points) to 23 s (bands at 1,768 k-points) on 16 vCPUs, summing to 2.2 min.", "BoltzTraP2, band interpolation and Boltzmann transport, 5 runs (10 atoms, 6 bands): from 6 s (50 irreducible k-points) to 29 s (1,768 irreducible k-points) on 4 vCPUs (AMD EPYC), summing to 66 s.", "Together these used 41 vCPU-minutes."]}}